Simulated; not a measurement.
{"formula": "CuAlOSe", "space_group": "P4/nmm", "property": "orbital make-up of the electronic states", "method": {"name": "r²SCAN, with Löwdin's projections of the states", "program": "our DFT code", "known_error": "In our tests on 61 crystals, our DFT code and VASP agreed within 0.05 eV on a centre and 1 point on a share nine times in ten, but another choice of orbitals often changes a share by 10 to 60% of itself, and typically moves a centre by 0.1 eV, or by 0.3 for an early metal's d and 0.7 for a metal's p."}, "notes": ["Our DFT code projects the states on free atoms' orbitals, made orthogonal by Löwdin's method, and our own script averages over energy, so counts and shares are approximate.", "A shell's centre is the mean energy of the middle 80% of its filled states, over all its element's atoms, and its marks are the means around their 10% and 90% points. Its count includes its share of the bonds, so a formally empty shell has one too.", "What a shell has below the lowest energy that is counted, as in the 2s bands of N, O and F, is left out, so its count can be short.", "Energies are from the Fermi level, and states are counted down to −12 eV. A shell may have gaps between its marks, so its centre is a mean and needn't be a level. Weight in a distant band can pull a mark far out, and the centre too.", "Densities of states are of both spins, and are converged to about 5%, except beside narrow peaks and in dips. Those at the Fermi level are averaged over about 0.1 eV, so beside a steep edge they take in its tail.", "The rest of the states lies in shells that aren't named, such as most elements' outer s, or in no orbital, as between the atoms. Most metals' empty p shells aren't projected on, so their neighbours' counts and shares take in part of that weight.", "These states are calculated without spin–orbit coupling, which would split Se 4p.", "The remaining notes are on the crystal's structure and ground state.", "r²SCAN puts Cu's and Ag's filled d levels too high, so such a compound's gap is typically 0.6 to 1.1 eV too narrow, and can close."], "values": {"filled_shells": {"Cu 3d": {"electrons_per_atom": 9.8, "centre_eV": -2.79, "lower_mark_eV": -4.4, "upper_mark_eV": -1.4}, "Al 3p": {"electrons_per_atom": 0.8, "centre_eV": -6.0, "lower_mark_eV": -9.1, "upper_mark_eV": -1.3}, "O 2p": {"electrons_per_atom": 5.1, "centre_eV": -6.97, "lower_mark_eV": -9.7, "upper_mark_eV": -4.6}, "Se 4p": {"electrons_per_atom": 4.8, "centre_eV": -3.72, "lower_mark_eV": -6.5, "upper_mark_eV": -0.8}}, "states_at_the_fermi_level_per_eV_per_atom": 0.22, "mean_states_per_eV_per_atom_in_ranges_from_the_fermi_level": {"−1.5 to 0 eV": 0.43, "−0.3 to 0 eV": 0.26, "0 to 0.3 eV": 0.11, "0 to 1.5 eV": 0.19}, "shares_at_the_fermi_level_percent": {"Se 4p": 53, "Cu 3d": 19, "Al 3p": 14, "O 2p": 1, "the rest": 13}, "states_at_the_fermi_level_per_eV_per_atom_of_its_element": {"Cu 3d": 0.17, "Al 3p": 0.12, "O 2p": 0.01, "Se 4p": 0.48}}, "structure": {"origin_choice": 2, "cell": {"a": 3.521, "c": 8.746}, "sites": [["Cu", "2a", 0.75, 0.25, 0], ["Al", "2c", 0.25, 0.25, 0.4087], ["O", "2b", 0.75, 0.25, 0.5], ["Se", "2c", 0.25, 0.25, 0.7985]], "relaxed_in": "r²SCAN", "starting_structure": "a calculated one from the Open Quantum Materials Database"}, "ground_state": {"method": "r²SCAN", "program": "our DFT code", "energy_above_hull_meV_per_atom": 447, "magnetic_order": "none"}, "notes_on_the_results": {"notes": ["Within 1.5 eV of the Fermi level the density of states, per eV and atom and averaged over about 0.1 eV, is highest (0.86) at −1.20 eV. It stays above half of that from −2.58 to −0.93 eV, which reaches beyond those 1.5 eV. Within 1.5 eV of the Fermi level it is lowest (0.081) at +0.30 eV."]}, "run_times": {"this_property": ["Our DFT code, r²SCAN single point with density of states (8 atoms, 400 k-points, 2,888-point k-mesh for the density of states): 12 s on 16 vCPUs (AMD EPYC)."]}}